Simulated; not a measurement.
{"formula": "Ca3Cu4Al2", "space_group": "C2/m", "property": "surface energy and work function", "of": {"face": "(2 0 -1)", "termination": "half a plane of Ca, with Ca at 0.64 Å and Cu at 1.97 Å beneath it as cut"}, "method": {"name": "r²SCAN on a slab", "program": "dft", "known_error": "In our r²SCAN tests, work functions were 0.2 eV too low on average and up to 0.7 (37 faces of 16 crystals), and five elements' mean surface energies within 21% of measurement; compounds' are untested."}, "notes": ["The surface stress is rough: in our test on one face of a metal, it went from 0.8 to 1.9 N/m with the mesh and the thickness.", "The cut leaves half of one plane on each side, and a face that ends in a whole plane can have very different values.", "The slab is bare and stoichiometric. A learned potential (PET-OMat) chose its cut and starting positions, from which r²SCAN relaxed it. A reconstruction may have been missed, and no other thickness was tried."], "values": {"surface_energy_J_per_m2": 0.83, "work_function_eV": 2.69, "tensile_surface_stress_averaged_over_directions_N_per_m": 0.6, "outer_atoms_move_out_from_slab_middle_A": {"Ca": -0.24}}, "structure": {"cell": {"a": 10.531, "b": 4.254, "c": 8.285, "beta": 101.15}, "sites": [["Ca", "2a", 0, 0, 0], ["Ca", "4i", 0.3753, 0, 0.6173], ["Cu", "4i", 0.0852, 0, 0.6382], ["Cu", "4i", 0.2529, 0, 0.9168], ["Al", "4i", 0.3233, 0, 0.2173]], "relaxed_in": "r²SCAN", "starting_structure": "a calculated one from the Alexandria database", "slab": {"atoms": 54, "thickness_A": 14.4, "surface_cell": {"a": 4.25, "b": 17.83, "gamma": 90.0}}}, "ground_state": {"method": "r²SCAN", "program": "dft", "energy_above_hull_meV_per_atom": 0, "magnetic_order": "none"}, "notes_on_the_results": {"notes": ["The cut breaks 21.1 Ca–Cu (2.88 to 3.33 Å), 18.5 Ca–Al (3.45 to 3.54 Å) and 10.5 Ca–Ca (3.64 to 3.83 Å) bonds per nm², for the two new faces together.", "Another cut of this face gives 0.84 J/m², as the mean of its two sides."]}, "run_times": {"this_property": ["The learned potential PET-OMat, first guess at the structure, which DFT may not use (9 atoms): 8 s on 4 vCPUs (AMD EPYC).", "The learned potential PET-OMat, screening and relaxations of candidate slabs, 3 runs (at most 112 atoms): from 25 s (1 face) to 2.9 min (15 faces) on 16 vCPUs (AMD EPYC), summing to 3.8 min.", "r²SCAN relaxation in a fixed cell, 4 runs (cell with vacuum, 4 steps): from 40 s (18 atoms, 81 k-points) to 82 s (54 atoms, 27 k-points) on 16 vCPUs, summing to 3.8 min.", "r²SCAN single point, 8 runs: from 18 s (9 atoms, 1,352 k-points) to 1.9 min (18 atoms, 728 k-points) on 16 vCPUs, summing to 9.1 min.", "Together these used 4.5 vCPU-hours.", "These runs were for 4 cuts of its faces together."]}}